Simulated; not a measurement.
{"formula": "AgI3O8", "space_group": "Pnc2", "property": "point defect", "of": {"defect": "interstitial O"}, "method": {"name": "HSE06 supercell at one k-point, with the atoms held where r²SCAN left them after a search in PBEsol, and corrected for its size", "program": "VASP 6.6.1, with our DFT code for the band gap and the permittivities, and pydefect 0.10.1 for the correction", "known_error": "This sort of defect wasn't checked systematically, but donors' levels deeper than 0.1 eV were 0.3 eV from measured ones on average, and anion vacancies' 0.5 eV; it binds localised holes less deeply than our study in r²SCAN, by up to 2 eV in the widest gaps."}, "notes": ["Charges from +2 to −2 were calculated, in a supercell of 96 atoms whose images lie 11.6 Å apart. There, at one mean-value k-point, away from Γ, VASP relaxed 18 defect structures with PBEsol, and then, with r²SCAN, the best at each charge that the defect held. A relaxation stops, often at its first step in the second functional, once it is predicted to gain under 4 meV more in the first or 8 meV in the second, and that gain is counted. One that runs out of steps may have up to 50 meV left. The size correction (after Kumagai and Oba) uses a static permittivity of 8 to 22 by axis.", "Each charge's spin was chosen at a k-point that splits degenerate levels, and in PBEsol unless another came close there, so a higher one may be the true one. Only its likeliest places were calculated, so a lower one may have been missed. Only the nearest neighbours are listed, so longer bonds may be left out.", "The remaining notes are on the crystal's structure and ground state.", "r²SCAN puts Cu's and Ag's filled d levels too high, so such a compound's gap is typically 0.8 to 1.5 eV too narrow, and can close.", "With spin–orbit coupling a gap in r²SCAN is usually too narrow, so it needn't be nearer the real one than the gap without."], "caution": "Some of these results are doubtful; see the notes after them.", "values": {"host_band_gap_eV": 3.73, "stable_charges": null, "transition_levels": [{"charges": "+1/0", "above_valence_band_eV": null, "below_conduction_band_eV": null}, {"charges": "0/-2", "above_valence_band_eV": null, "below_conduction_band_eV": null}]}, "structure": {"cell": {"a": 8.19, "b": 8.168, "c": 11.74}, "sites": [["Ag", "2a", 0, 0, 0], ["Ag", "2b", 0.5, 0, 0.028], ["I", "2a", 0, 0, 0.5731], ["I", "2b", 0.5, 0, 0.4507], ["I", "4c", 0.2542, 0.2192, 0.8221], ["I", "4c", 0.2717, 0.7445, 0.705], ["O", "4c", 0.0526, 0.1655, 0.67], ["O", "4c", 0.079, 0.2454, 0.4124], ["O", "4c", 0.2348, 0.5689, 0.6152], ["O", "4c", 0.2336, 0.5903, 0.0877], ["O", "4c", 0.2755, 0.0031, 0.8461], ["O", "4c", 0.3331, 0.5445, 0.8531], ["O", "4c", 0.4188, 0.2387, 0.4379], ["O", "4c", 0.4876, 0.7382, 0.1822]], "relaxed_in": "r²SCAN", "starting_structure": "a measured one from the Crystallography Open Database"}, "ground_state": {"method": "r²SCAN", "program": "our DFT code", "energy_above_hull_meV_per_atom": 0, "magnetic_order": "none"}, "notes_on_the_results": {"notes": ["VASP then ran HSE06 on five of the defect's structures and on the perfect cell, with the atoms held. Those are the states that were stable in r²SCAN or might become so, and the hybrid hasn't tested any other charge. The valence-band top is the perfect cell's highest level, moved by r²SCAN's step from its k-point to the true top, and the gap of 3.7 eV is HSE06's by our DFT code. These values leave out spin–orbit coupling, which narrows the ground state's gap by 0.22 eV.", "The study in r²SCAN has these doubts. The closed shell at a charge of 0 came out unstable beside a stable open one, from whose structure it wasn't started. So a lower form or spin of it may have been missed, and its energy and levels aren't settled. By this method a hole also traps itself in the perfect crystal, by 0.65 eV, so no more than the rest of its depth binds it to the defect. The hybrid ran only on its structures, so a level beside a charge of 0 isn't settled here either.", "As the Fermi level rises through the gap, the defect's charge seems to go from +1 to 0, then −2. (+1/0) isn't settled, and came out 1.00 eV above the valence-band top and 2.73 eV below the conduction-band bottom. (0/−2) isn't settled, and came out 1.32 eV above the valence-band top and 2.41 eV below the conduction-band bottom. It takes more than one electron at once (negative U), and there the charge −1 lies 0.38 eV higher.", "Counting from the valence-band top, the study from r²SCAN's energies, in the same gap, has (+2/+1) at 0.56 eV; (+1/−1) unsettled at 1.03 eV; (−1/−2) at 1.56 eV. That study's energy at a charge of −1 isn't plain r²SCAN's, whose self-interaction tends to spread a carrier. The trapped hole's energy is taken from its orbital, as calculated in the same structure without that carrier. Not all of that study's levels are settled.", "At a charge of −2, it has 1 I at 1.77 Å, and one O atom has moved 1.3 Å away from it. At a charge of 0, it has 1 O at 1.45 Å. At a charge of +1, with one unpaired electron and 73% of the atoms' spin on two O, it has 1 O at 1.37 Å.", "At a charge of +2, HSE06 leaves a force of 2.4 eV/Å, net of any in the perfect cell, on an atom of a localised state that misses being stable by 0.23 eV, so that state might gain up to some tenths of an eV by relaxing. With self-interaction taken out, the study in r²SCAN traps a hole 1.56 eV from the valence-band top, at a charge of −1. Methods can differ by half an eV or more on such a carrier, even on one structure.", "HSE06 often makes so wide a gap too narrow, by a few tenths of an eV or, in the widest, by over 2 eV, so levels may lie further from one edge or both than is given, and one just inside the true gap may be missed.", "The remaining notes are on the crystal's structure and ground state.", "The ground state's band edges weren't searched for again with spin–orbit coupling, so its gap with that may be too wide."]}, "run_times": {"this_property": ["Our DFT code, r²SCAN single point (48 atoms, 18 k-points): 40 s on 4 vCPUs (AMD EPYC).", "Our DFT code, HSE06 single point with band energies (48 atoms, 18 k-points, bands at 2 k-points): 9.1 min on 32 vCPUs (AMD EPYC).", "Our DFT code, r²SCAN single point with band energies (48 atoms, 24 k-points, bands at 4 k-points): 23 s on 16 vCPUs (AMD EPYC).", "Our DFT code, r²SCAN DFPT Γ-point phonons, permittivity and Born charges with their ground state (48 atoms, 24 k-points, further k-points of its own for the field's response): 8.5 min on 16 vCPUs (AMD EPYC).", "pydefect, finite-size charge corrections, 28 runs: 1 to 8 s each on 4 vCPUs, summing to 87 s.", "Its runs, timed or not, include those on the perfect crystal, and the semilocal search for the defect's structures."]}}